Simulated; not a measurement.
{"property": "hyperfine couplings of a paramagnetic defect, as ESR and ENDOR would see them", "host": "Hf₀.₅Zr₀.₅O₂ in hafnia's polar orthorhombic form, with Hf and Zr in alternate (001) planes", "formula": "HfZrO4", "defect": "N on a site of O next to N on a site of O", "symbol": "N_O–N_O", "charge": -1, "spin_S": "1/2", "lies_on": "site 2 of O's 4 kinds (2 Hf and 1 Zr at a mean 2.11 Å in the crystal) and site 3 of O's 4 kinds (2 Hf and 2 Zr at a mean 2.19 Å in the crystal)", "method": "Every coupling is calculated by DFT, and not measured, in the plane-wave PAW program VASP 6.6.1 (a patched build), with the tensors as in Szász, Hornos, Marsman and Gali (Phys. Rev. B 88, 075202). Each is under its method's name: the screened hybrid HSE06; DD-PBE0, an unscreened hybrid with a share of 1/ε∞ = 0.205 of exact exchange (with ε∞ from r²SCAN in our DFT code); the meta-GGA r²SCAN; or the GGA PBEsol. With less exact exchange a trapped carrier tends to spread further. The cell has 144 sites, on r²SCAN's lattice from our DFT code, with the Γ point alone, a cutoff of 400 eV and the PAW files Hf_sv, N, O and Zr_sv_GW. The starting structure and the spin came from an earlier search over sites, shapes and spins, in r²SCAN and HSE06 in our DFT code. HSE06 relaxed it at that spin, aiming at forces under 0.05 eV/Å. Each method was then made self-consistent at that one structure and spin, from HSE06's orbitals. The contact term includes VASP's perturbative term for the core's polarisation at N and O, which VASP finds with a GGA's potential in every method. It leaves out the frozen core's polarisation at Hf and Zr. No quadrupole coupling is given for Hf, as the field gradient there depends too much on the PAW file or on spin–orbit coupling. The calculation is scalar-relativistic, with no spin–orbit coupling, and so has no g shift and no orbital term. It has no vibrations either. Nuclear spins, moments and abundances are from EasySpin's table, after Stone (IAEA INDC(NDS)-0658 and 0650).", "lab_check": "For nuclei other than transition-metal guests' own, the method passed its check against 73 measured couplings of 45 centres: HSE06's median error in a coupling's size was 7%, with 65 within 30%. DD-PBE0's was 7%, r²SCAN's 10% and PBEsol's 19%. HSE06's median error in 16 measured quadrupole couplings' sizes was 8%, and 58 of 71 centres had the point group of their source's model. Signs weren't checked, and many of the measured values were read from abstracts or from others' tables. Another 8 measured centres have no finished calculation.", "known_error": "In tests in HSE06 on a few centres, the largest coupling of the atom with the most spin changed by up to 7% in a cell twice as large (5 centres, in SiC, AlN, Si₃N₄ and HfO₂), by up to 3% with a higher cutoff and finer grids (9 centres), and by under 1% when relaxed further (10). In the first two of those tests, weaker couplings changed by up to 11% and 6%. All of those were at the Γ point. For five more centres in smaller cells of InGaZnO₄, In₂O₃ and ZnO, three of them at a mean-value point, the higher cutoff and finer grids changed none by over 4%. In narrower gaps the spin reaches further, and the errors are larger: for Se⁺ in Si, in PBEsol, 512 sites on a mesh changed the nearest Si's coupling by about 20%, and a weaker one by over a factor of two. Each PAW file was tested on a few small radicals or free ions, against all-electron X2C in PySCF in the same functional, with the coupling's operator by our own code. Each isotope below has VASP's error in a for the worst test with s-like spin, and for the worst with pure p or d spin, whose a comes from polarisation alone, where there was such a test. Those errors are percentages of the all-electron HSE06 value, and a positive one lies on the side away from zero. With p or d spin, much of r²SCAN's and PBEsol's difference from HSE06 in a is this error in the core's treatment, so b and the atoms' spins compare the functionals more fairly. The field gradients weren't tested in that way. Quadrupole couplings of B, Zn, Ga, Ge and In may be somewhat off. Searching 61 defects again, with three times the random moves, found a lower state at 7 of their 183 stable charges (4%).", "definitions": "Couplings are for H = S·A·I, with the state's whole spin S, and include the sign of the isotope's magnetic moment. The isotropic part a is the contact term. The axial part b is half of the dipolar principal value of largest size, so an axial tensor has a + 2b along its axis and a − b across it. At g = 2, 28.0 MHz splits a line by 1 mT. Vzz is the electric field gradient's principal value of largest size, and η is |Vxx − Vyy|/|Vzz|. In the methods other than HSE06, b and Vzz are from the principal values whose axes lie nearest to HSE06's. An atom's spin is the net spin, in electrons, of all the space that is nearer to it than to any other atom, so a vacancy's is shared among its neighbours. The parts by angular momentum are those within its PAW sphere, which misses much of a diffuse orbital and can take in some of a neighbour's. Places are in Å from the defect's middle. They and the axes are in the Cartesian frame of the primitive cell below. A small v is a vacancy.", "notes": ["In the search this charge was never the lowest, at any Fermi level in the gap, so it would be seen only out of equilibrium, as after light or irradiation.", "A small a of Zr is rough, and wasn't used in finding the point group. The couplings were calculated with VASP's fine grid doubled. "], "structure_in_HSE06": {"in_words": "One N lies on a 3-fold site of O, with 2 Hf at 2.10 to 2.17 Å, 1 Zr at 2.21 Å and 2 O at 2.59 to 2.68 Å. One N lies on a 4-fold site of O, with 2 Zr at 2.09 to 2.20 Å, 2 Hf at 2.11 to 2.18 Å and 4 O at 2.57 to 2.71 Å. Those two atoms are 2.84 Å apart.", "atoms_as_element_x_y_z_spin": ["N -0.97 -1.00 0.27 0.82", "N 0.97 1.00 -0.27 0.06", "Zr -0.38 0.07 -1.56 -0.01", "Hf -0.04 -2.73 1.01 0.00", "Hf -0.06 2.35 0.96 0.00", "Hf -2.72 0.07 1.00 0.00", "Hf 2.52 0.06 0.95 0.00", "Zr 2.19 2.34 -1.52 0.01", "O 1.17 1.03 2.29 0.00", "O -1.70 1.43 -0.28 0.00", "O 1.65 3.45 0.25 0.00", "O 1.19 1.06 -2.90 0.00", "O -3.58 -1.63 0.27 0.04", "O 3.65 1.42 -0.28 0.00", "O 1.70 -1.71 0.31 0.01", "O -1.66 -3.65 -0.26 0.02", "O -2.20 -0.98 -2.31 0.02", "O -2.22 -0.93 2.85 0.00"]}, "spin_on_all_atoms_by_element": {"HSE06": {"Hf": 0.0, "N": 0.88, "O": 0.13, "Zr": -0.01}, "DD-PBE0": {"Hf": 0.0, "N": 0.87, "O": 0.14, "Zr": -0.01}, "r²SCAN": {"Hf": -0.01, "N": 0.87, "O": 0.15, "Zr": -0.01}, "PBEsol": {"Hf": 0.01, "N": 0.81, "O": 0.19, "Zr": 0.0}}, "isotopes": {"¹⁴N": {"I": "1", "γ/2π_MHz/T": 3.078, "Q_barn": 0.02044, "natural_abundance_percent": 99.632, "tests_on_radicals": {"with s-like spin": {"all_electron_a_in_HSE06_MHz": 127, "VASP's_error_percent": {"HSE06": 2, "r²SCAN": 13, "PBEsol": 5}}, "with pure p spin": {"all_electron_a_in_HSE06_MHz": 26.2, "VASP's_error_percent": {"HSE06": 6, "r²SCAN": 67, "PBEsol": 22}}, "VASP's_error_in_b_in_HSE06_percent": 3}}, "¹⁷O": {"I": "5/2", "γ/2π_MHz/T": -5.774, "Q_barn": -0.0256, "natural_abundance_percent": 0.038, "tests_on_radicals": {"with s-like spin": {"all_electron_a_in_HSE06_MHz": -275, "VASP's_error_percent": {"HSE06": 3, "r²SCAN": 15, "PBEsol": 6}}, "with pure p spin": {"all_electron_a_in_HSE06_MHz": -58.8, "VASP's_error_percent": {"HSE06": 5, "r²SCAN": 69, "PBEsol": 19}}, "VASP's_error_in_b_in_HSE06_percent": 2}}, "¹⁷⁷Hf": {"I": "7/2", "γ/2π_MHz/T": 1.728, "Q_barn": 3.37, "natural_abundance_percent": 18.6, "tests_on_radicals": {"with pure d spin": "none", "with s-like spin": {"all_electron_a_in_HSE06_MHz": 511, "VASP's_error_percent": {"HSE06": 10, "r²SCAN": 10, "PBEsol": 12}}, "VASP's_error_in_b_in_HSE06_percent": -7}}, "⁹¹Zr": {"I": "5/2", "γ/2π_MHz/T": -3.975, "Q_barn": -0.176, "natural_abundance_percent": 11.22, "tests_on_radicals": {"with pure d spin": {"all_electron_a_in_HSE06_MHz": 241, "VASP's_error_percent": {"HSE06": 16, "r²SCAN": 58}}, "with s-like spin": {"all_electron_a_in_HSE06_MHz": -255, "VASP's_error_percent": {"HSE06": -12, "r²SCAN": -9, "PBEsol": -10}}, "VASP's_error_in_b_in_HSE06_percent": 0}}}, "about_the_shells": "No symmetry was imposed on the runs. The approximate point group has those of the crystal's operations that keep the nearby atoms within 0.07 Å (0.2 Å in a flexible network, if its bonds match), and the main spins and their couplings within 15%, in HSE06 or on a mesh if one was run. Spins and tensors are averaged over it, since the supercell and its k-point often have less symmetry than the defect. Where they split like nuclei by more than that, the group found is too low. A shell is the nuclei of one element that lie about as far from the defect's middle and whose principal values match within about 5% of the largest, by symmetry or by chance. Its values are their mean, and its place, neighbours and axis are those of one of them. Only the defect's own atoms, those with the most spin and the most strongly coupled are given, and none that lies nearly as close to the defect's image in the next cell. The values are for one frozen structure, whose spin can be gathered on fewer atoms than ESR finds. A real centre that hops or tunnels between like distortions shows their average, and one on another of the host's sites may differ.", "approximate_point_group": "C1", "shells": [{"nucleus": "¹⁴N", "count": 1, "role": "the defect's own and the one with the most spin in HSE06", "place_Å": "-0.97 -1.00 0.27", "neighbours": "2 Hf at 2.10 to 2.17 Å and 1 Zr at 2.21 Å", "spin_on_each_atom": {"HSE06": 0.818, "DD-PBE0": 0.806, "r²SCAN": 0.793, "PBEsol": 0.71}, "spin_in_its_sphere_in_HSE06": {"s": 0.017, "p": 0.51}, "isotropic_a_MHz": {"HSE06": 19.2, "DD-PBE0": 17.9, "r²SCAN": 42.3, "PBEsol": 14.7}, "core's_part_of_a_in_HSE06_MHz": -36.7, "axial_b_MHz": {"HSE06": 36.1, "DD-PBE0": 35.8, "r²SCAN": 35.9, "PBEsol": 31.3}, "principal_values_in_HSE06_MHz": [91.4, -17.4, -16.6], "axis_of_b_in_HSE06": "0.71 0.61 0.36", "quadrupole_coupling_eQVzz/h_MHz": {"HSE06": 5.9, "DD-PBE0": 5.86, "r²SCAN": 5.72, "PBEsol": 5.28}, "η_in_HSE06": 0.14}, {"nucleus": "¹⁴N", "count": 1, "role": "the defect's own", "place_Å": "0.97 1.00 -0.27", "from_the_nearest_atom_with_the_most_spin_Å": 2.84, "neighbours": "2 Zr at 2.09 to 2.20 Å and 2 Hf at 2.11 to 2.18 Å", "spin_on_each_atom": {"HSE06": 0.063, "DD-PBE0": 0.067, "r²SCAN": 0.073, "PBEsol": 0.098}, "spin_in_its_sphere_in_HSE06": {"s": 0.003, "p": 0.045}, "isotropic_a_MHz": {"HSE06": 6.28, "DD-PBE0": 6.08, "r²SCAN": 7.98, "PBEsol": 5.35}, "core's_part_of_a_in_HSE06_MHz": -3.32, "axial_b_MHz": {"HSE06": 3.43, "DD-PBE0": 3.59, "r²SCAN": 3.95, "PBEsol": 4.85}, "principal_values_in_HSE06_MHz": [13.1, 2.87, 2.84], "axis_of_b_in_HSE06": "0.61 0.65 -0.47", "quadrupole_coupling_eQVzz/h_MHz": {"HSE06": -0.99, "DD-PBE0": -1.01, "r²SCAN": -1.03, "PBEsol": -1.11}, "η_in_HSE06": 0.72}, {"nucleus": "¹⁷O", "count": 1, "place_Å": "-3.58 -1.63 0.27", "from_the_nearest_atom_with_the_most_spin_Å": 2.68, "neighbours": "2 Hf at 2.04 to 2.16 Å and 1 Zr at 2.15 Å", "spin_on_each_atom": {"HSE06": 0.041, "DD-PBE0": 0.043, "r²SCAN": 0.045, "PBEsol": 0.054}, "spin_in_its_sphere_in_HSE06": {"s": 0.002, "p": 0.035}, "isotropic_a_MHz": {"HSE06": -14.2, "DD-PBE0": -13.7, "r²SCAN": -16.3, "PBEsol": -11.2}, "core's_part_of_a_in_HSE06_MHz": 5.71, "axial_b_MHz": {"HSE06": -7.07, "DD-PBE0": -7.28, "r²SCAN": -7.8, "PBEsol": -8.65}, "principal_values_in_HSE06_MHz": [-28.4, -7.18, -7.13], "axis_of_b_in_HSE06": "1.00 -0.03 -0.04", "quadrupole_coupling_eQVzz/h_MHz": {"HSE06": 1.71, "DD-PBE0": 1.66, "r²SCAN": 1.55, "PBEsol": 1.45}, "η_in_HSE06": 0.41}, {"nucleus": "¹⁷⁷Hf", "count": 1, "place_Å": "-0.04 -2.73 1.01", "from_the_nearest_atom_with_the_most_spin_Å": 2.1, "neighbours": "1 N at 2.10 Å and 6 O at 2.11 to 2.25 Å", "spin_on_each_atom": {"HSE06": 0.0, "DD-PBE0": 0.0, "r²SCAN": -0.002, "PBEsol": 0.002}, "spin_in_its_sphere_in_HSE06": {"s": -0.001, "d": -0.003}, "isotropic_a_MHz": {"HSE06": -26.0, "DD-PBE0": -25.1, "r²SCAN": -29.3, "PBEsol": -21.2}, "axial_b_MHz": {"HSE06": 0.73, "DD-PBE0": 0.71, "r²SCAN": 0.66, "PBEsol": 0.54}, "principal_values_in_HSE06_MHz": [-27.0, -26.4, -24.5], "axis_of_b_in_HSE06": "0.74 0.37 0.57"}, {"nucleus": "¹⁷⁷Hf", "count": 1, "place_Å": "-2.72 0.07 1.00", "from_the_nearest_atom_with_the_most_spin_Å": 2.17, "neighbours": "6 O at 2.04 to 2.25 Å and 1 N at 2.17 Å", "spin_on_each_atom": {"HSE06": -0.004, "DD-PBE0": -0.004, "r²SCAN": -0.006, "PBEsol": -0.003}, "spin_in_its_sphere_in_HSE06": {"s": -0.001, "d": -0.007}, "isotropic_a_MHz": {"HSE06": -18.6, "DD-PBE0": -18.0, "r²SCAN": -20.8, "PBEsol": -15.6}, "axial_b_MHz": {"HSE06": -0.65, "DD-PBE0": -0.63, "r²SCAN": -0.68, "PBEsol": -0.48}, "principal_values_in_HSE06_MHz": [-19.9, -18.5, -17.5]}, {"nucleus": "¹⁷O", "count": 1, "place_Å": "-1.66 -3.65 -0.26", "from_the_nearest_atom_with_the_most_spin_Å": 2.79, "neighbours": "2 Zr at 2.14 to 2.26 Å and 2 Hf at 2.15 to 2.25 Å", "spin_on_each_atom": {"HSE06": 0.025, "DD-PBE0": 0.025, "r²SCAN": 0.026, "PBEsol": 0.029}, "spin_in_its_sphere_in_HSE06": {"s": 0.001, "p": 0.019}, "isotropic_a_MHz": {"HSE06": -11.2, "DD-PBE0": -10.9, "r²SCAN": -12.5, "PBEsol": -9.14}, "core's_part_of_a_in_HSE06_MHz": 3.15, "axial_b_MHz": {"HSE06": -4.2, "DD-PBE0": -4.27, "r²SCAN": -4.52, "PBEsol": -4.55}, "principal_values_in_HSE06_MHz": [-19.6, -7.09, -7.0], "axis_of_b_in_HSE06": "0.19 0.98 0.09", "quadrupole_coupling_eQVzz/h_MHz": {"HSE06": -1.52, "DD-PBE0": -1.53, "r²SCAN": -1.57, "PBEsol": -1.51}, "η_in_HSE06": 0.27}, {"nucleus": "¹⁷O", "count": 1, "place_Å": "-2.20 -0.98 -2.31", "from_the_nearest_atom_with_the_most_spin_Å": 2.86, "neighbours": "2 Zr at 2.02 to 2.22 Å and 1 Hf at 2.11 Å", "spin_on_each_atom": {"HSE06": 0.02, "DD-PBE0": 0.021, "r²SCAN": 0.022, "PBEsol": 0.025}, "spin_in_its_sphere_in_HSE06": {"s": 0.001, "p": 0.018}, "isotropic_a_MHz": {"HSE06": -9.34, "DD-PBE0": -9.13, "r²SCAN": -10.1, "PBEsol": -8.29}, "core's_part_of_a_in_HSE06_MHz": 2.84, "axial_b_MHz": {"HSE06": -3.69, "DD-PBE0": -3.77, "r²SCAN": -3.94, "PBEsol": -4.18}, "principal_values_in_HSE06_MHz": [-16.7, -5.69, -5.61], "axis_of_b_in_HSE06": "0.43 0.06 0.90", "quadrupole_coupling_eQVzz/h_MHz": {"HSE06": 1.68, "DD-PBE0": 1.64, "r²SCAN": 1.54, "PBEsol": 1.45}, "η_in_HSE06": 0.91}, {"nucleus": "⁹¹Zr", "count": 1, "place_Å": "-0.38 0.07 -1.56", "from_the_nearest_atom_with_the_most_spin_Å": 2.21, "neighbours": "5 O at 2.06 to 2.29 Å and 2 N at 2.09 to 2.21 Å", "spin_on_each_atom": {"HSE06": -0.015, "DD-PBE0": -0.014, "r²SCAN": -0.016, "PBEsol": -0.013}, "spin_in_its_sphere_in_HSE06": {"s": -0.003, "d": -0.012, "f": 0.001}, "isotropic_a_MHz": {"HSE06": 14.1, "DD-PBE0": 13.3, "r²SCAN": 14.3, "PBEsol": 12.3}, "axial_b_MHz": {"HSE06": -0.24, "DD-PBE0": -0.22, "r²SCAN": -0.23, "PBEsol": -0.03}, "principal_values_in_HSE06_MHz": [14.5, 14.1, 13.6], "axis_of_b_in_HSE06": "-0.16 0.26 0.95", "quadrupole_coupling_eQVzz/h_MHz": {"HSE06": 23.5, "DD-PBE0": 23.3, "r²SCAN": 22.5, "PBEsol": 22.3}, "η_in_HSE06": 0.93}], "agreement_between_methods": {"about": "Each is against HSE06. The overlap is 1 − Σ|s − s′|/Σ(|s| + |s′|) over all atoms, and is 1 where their spins are the same. The counts and the mean are over the shells above that have a principal value of 5 MHz or more in HSE06, and the mean is of the changes' sizes, in the principal value whose axis lies nearest to that of HSE06's largest. DD-PBE0 has nearly HSE06's share of exact exchange in this host, so their agreement is little test.", "DD-PBE0": {"overlap_of_the_atoms'_spins": 0.99, "shells_with_the_same_sign_of_a": "8 of 8", "same_strongest_shell": true, "mean_change_in_the_largest_principal_value_percent": 2}, "r²SCAN": {"overlap_of_the_atoms'_spins": 0.97, "shells_with_the_same_sign_of_a": "8 of 8", "same_strongest_shell": true, "mean_change_in_the_largest_principal_value_percent": 13}, "PBEsol": {"overlap_of_the_atoms'_spins": 0.9, "shells_with_the_same_sign_of_a": "8 of 8", "same_strongest_shell": true, "mean_change_in_the_largest_principal_value_percent": 11}}, "host_crystal": {"space_group": "Pc", "primitive_cell_Å": ["0.0000 5.0511 0.0000", "-0.0077 0.0000 5.0781", "5.2654 0.0000 -0.0080"], "supercell_matrix": [[-2, 1, -1], [1, -2, -1], [-1, -2, 1]], "nearest_image_Å": 12.5}, "run_times": ["a rough start in PBEsol or PBEsol+U, an HSE06 relaxation, and the couplings in HSE06 and then in the three other methods, in VASP (144 atoms): 10,731 s on 16 vCPUs (AMD EPYC)."]}